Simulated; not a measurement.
{"formula": "CoAs3", "space_group": "Im-3", "property": "relaxed structure and ground state", "method": {"name": "rVV10", "program": "VASP 6.6.1", "in_general": "The crystal is relaxed with density functional theory in VASP, a plane-wave PAW code, using rVV10, a nonlocal van der Waals functional, with spin. DFT starts from a learned potential's guess (PET-MAD or PET-OMat) where that lies near the starting structure, and from the starting structure too where the guess goes far. A few collinear magnetic orders are tried wherever a moment survives, and the relaxation keeps the starting symmetry unless such an order lowers it. All this is at 0 K, for perfectly ordered crystals, without zero-point energy, spin–orbit coupling or a Hubbard U. VASP gives the energies, forces and stresses, and our own optimiser moves the atoms and the cell, with the stress corrected for the finite cutoff."}, "structure": {"cell": {"a": 8.367}, "sites": [["Co", "8c", 0.25, 0.25, 0.25], ["As", "24g", 0, 0.1511, 0.3409]], "relaxed_in": "rVV10", "starting_structure": "a measured one from the Crystallography Open Database", "before_relaxation": {"space_group": "Im-3", "cell": {"a": 8.195}, "sites": [["Co", "8c", 0.25, 0.25, 0.25], ["As", "24g", 0, 0.1503, 0.3431]]}}, "values": {"volume_Å3_per_atom": 18.31, "density_g_per_cm3": 6.43, "formation_energy_eV_per_atom": -0.223, "band_gap_eV": 0.0, "magnetic_order": "none"}, "measured": ["Measured at an unlisted temperature: a = 8.195 Å (Mandel and Donohue, Acta Crystallographica B 27, 2288, 1971; COD 2106188). The relaxed volume is 6.4% larger. In the measured cell, the relaxed fractional coordinates put every atom within 0.02 Å of its measured place."], "notes_on_the_results": {"notes": ["Relaxed CoAs₃: space group Im-3, 16 atoms in the primitive cell, 18.31 Å³ per atom, 6.43 g/cm³", "Neighbours: Co has 6 As at 2.37 Å [CoAs₆ octahedron, angles 85 to 95°]. As has 2 Co at 2.37 Å and 2 As at 2.53 and 2.66 Å.", "Formation energy: −0.223 eV per atom, from ferromagnetic hcp Co (space group P6_3/mmc) and grey As (space group R-3m).", "Magnetism: no moments. No lower state came from starting with parallel spins.", "Band gap (rVV10): none, or under 0.05 eV, as the valence and conduction bands touch or nearly do. They are at most 0.01 eV apart, and the search goes no further. The density of states at the Fermi level, averaged over about 0.1 eV, is under 0.02 per eV per atom."]}, "run_times": {"this_calculation": ["VASP, rVV10 single point, 5 runs (16 atoms): from 57 s (5×5×5 k-mesh, light settings) to 2.8 min (6×6×6 k-mesh) on 32 vCPUs, summing to 8.6 min.", "The learned potential PET-OMat, finite-difference Hessian to precondition DFT's relaxation (16 atoms): 10 s on 4 vCPUs (AMD EPYC).", "VASP, rVV10 relaxation (16 atoms, 4×4×4 k-mesh, 3 steps): 3.1 min on 32 vCPUs (AMD EPYC).", "VASP, rVV10 single point with band energies (16 atoms, 6×6×6 k-mesh, bands at 122 k-points): 6.7 min on 32 vCPUs (AMD EPYC).", "Together these used 9.8 vCPU-hours."]}}